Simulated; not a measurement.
{"material": "amorphous Si₅₅P₂₃Al₂₂ oxide", "nominal_atomic_percent": {"Al": 7.32, "O": 66.72, "P": 7.65, "Si": 18.3}, "how_its_cells_were_made": "The learned potential PET-MAD-S 1.6 cooled 6 melts of about 98 atoms (starting temperature 4100 to 4300 K) at 90 to 95 K/ps, with its pressure corrected to DFT's, to 45% of their starting temperature, and then to 300 K in a few ps. VASP, in r²SCAN+rVV10 without spin, then relaxed each glass's atoms and volume at 0 K. Springs kept the hot anions from pairing. So fast a quench leaves more disorder than a real glass has, and the composition may really crystallise or unmix.", "cell": "Number 4 of 6. One cell's values scatter about the glass's.", "atoms_in_the_cell": {"Al": 6, "O": 65, "P": 8, "Si": 18}, "structure": {"method": "A learned potential's quench, last relaxed in r²SCAN+rVV10 by our DFT code.", "cubic_cell_side_angstrom": 11.47, "positions_angstrom": {"Al": [[10.71, 3.69, 6.2], [10.59, 9.34, 3.93], [8.73, 5.31, 3.09], [4.04, 11.07, 11.39], [3.33, 7.07, 9.88], [9.51, 9.11, 7.95]], "O": [[0.65, 5.46, 3.24], [2.81, 3.9, 0.53], [6.92, 8.15, 2.33], [2.41, 7.88, 11.11], [10.55, 10.44, 5.25], [8.54, 10.13, 6.92], [7.03, 8.85, 11.15], [9.97, 6.41, 2.24], [9.28, 1.89, 0.55], [8.37, 11.19, 10.67], [8.94, 8.67, 3.78], [11.1, 9.73, 8.13], [0.03, 3.32, 4.67], [3.34, 2.91, 9.52], [0.57, 0.63, 8.69], [5.09, 4.44, 10.8], [11.29, 2.77, 7.67], [8.97, 3.34, 6.4], [8.28, 5.6, 7.11], [3.66, 1.23, 7.77], [7.37, 10.48, 3.09], [9.67, 5.97, 9.15], [10.84, 11.34, 0.01], [1.53, 9.92, 9.95], [4.58, 10.18, 7.3], [2.36, 1.46, 1.08], [8.56, 3.92, 2.11], [4.9, 7.07, 3.62], [10.82, 5.28, 7.0], [5.83, 11.4, 5.02], [2.85, 5.45, 9.88], [7.45, 5.64, 10.62], [7.21, 5.87, 3.57], [8.31, 3.82, 8.83], [0.46, 8.99, 0.51], [9.78, 7.55, 7.17], [11.38, 7.72, 3.97], [4.17, 9.47, 4.31], [9.35, 9.29, 0.71], [3.24, 0.15, 5.52], [6.5, 3.76, 6.98], [9.66, 4.27, 11.17], [4.12, 0.35, 3.1], [2.06, 10.47, 7.47], [6.55, 1.43, 3.01], [6.66, 8.7, 4.72], [5.25, 0.45, 0.81], [8.4, 0.55, 4.98], [9.94, 1.53, 9.49], [3.48, 7.96, 8.44], [3.4, 0.52, 10.07], [9.92, 5.58, 4.44], [2.66, 10.19, 0.68], [6.05, 8.5, 8.59], [5.84, 6.01, 1.29], [10.03, 0.79, 7.08], [4.86, 7.77, 6.26], [4.65, 9.66, 10.55], [8.99, 8.84, 9.55], [5.14, 7.07, 10.52], [11.08, 3.39, 1.91], [2.06, 3.31, 2.83], [10.96, 10.28, 2.55], [4.36, 2.71, 2.06], [5.59, 1.69, 9.41]], "P": [[2.84, 2.74, 1.59], [10.88, 6.37, 3.49], [1.82, 9.26, 11.32], [7.52, 9.0, 3.47], [10.82, 1.44, 8.21], [4.15, 1.57, 9.24], [9.7, 6.12, 7.58], [7.9, 4.01, 7.28]], "Si": [[8.45, 9.55, 10.85], [0.91, 10.48, 8.57], [9.35, 11.16, 6.02], [10.76, 10.04, 1.0], [5.77, 8.64, 10.19], [6.18, 6.68, 2.7], [8.75, 4.88, 10.0], [4.32, 11.08, 4.48], [3.39, 11.26, 7.08], [5.94, 5.74, 11.18], [5.13, 1.23, 2.18], [0.53, 3.78, 3.21], [9.66, 3.37, 1.09], [4.71, 8.61, 7.65], [9.58, 0.76, 10.93], [3.51, 4.16, 10.52], [7.08, 0.34, 4.08], [5.06, 8.22, 4.75]]}}, "density": {"method": "The volume that VASP's r²SCAN+rVV10 gave after the learned potential's quench.", "known_error": "It was 4% from the measured density (root mean square) in 45 oxide glasses and dense films.", "g_per_cm3": 2.15}, "thermal_conductivity": {"method": "Calculated by the harmonic theory of Allen and Feldman, in r²SCAN+rVV10 without spin, by our plane-wave PAW DFT code. That relaxed the cell's atoms again at its volume, to 0.003 eV/Å, and found its force constants by perturbation theory, at 500 eV and Γ. They were interpolated to 4×4×4 wavevectors, with the long-ranged forces of the Born charges. A mode's diffusivity sums its couplings to the others by the heat flux, and we gave that sum's delta function a Gaussian's standard deviation of 1.6 meV, which is four spacings of the lower half of the modes. The modes have Bose–Einstein statistics, and the structure is frozen at every temperature. Anharmonicity, the long free paths of sound waves, any electrons' heat and a film's interfaces are left out.", "known_error": "It usually reads low, and it failed its check on films. For about 55 bulk oxide glasses at room temperature, it gave a median 0.8 of the measured value, and 0.65 to 1.1 for eight in ten. About a quarter of those were measured as diffusivities, which we multiplied by our own heat capacities. For 19 oxide and nitride films the median was 0.8 too, but that range was 0.5 to 1.6, and it predicted the changes between one laboratory's films no better than assuming none. In–Zn and In–Ga–Zn oxides read 0.45 to 0.75, and no oxide of Hf or Zr could be checked. Other temperatures are nearly unchecked, and the cold values can be much lower still, as Si₃N₄'s was at 100 K.", "at_300_k_w_per_m_k": 0.694, "along_x_y_and_z_at_300_k_w_per_m_k": [0.567, 0.702, 0.814], "by_temperature_w_per_m_k": {"100 K": 0.366, "150 K": 0.492, "200 K": 0.58, "250 K": 0.645, "300 K": 0.694, "400 K": 0.764, "500 K": 0.809, "600 K": 0.839}}, "dielectric_response": {"method": "Perturbation theory in r²SCAN+rVV10 by our DFT code, on a shifted 2×2×2 mesh, with the ions' part from the harmonic modes at Γ. One soft mode can dominate that part in a cell.", "known_error": "These weren't themselves checked against measurements. In 356 oxide cells both constants were a median 2% above those of a method in VASP, whose static constant erred by about 25% against measured oxides. That one was 1.6 to 1.8 times too high for five of nine films with much La or Zr, and only 0.4 to 0.6 of the four highest measured constants, those of Nb₂O₅, SrTa₂O₆, LaLuO₃ and a bismuth borate.", "electronic_dielectric_constant": 2.08, "static_dielectric_constant": 3.82, "mean_born_charges_e": {"Al": 2.64, "O": -1.51, "P": 3.27, "Si": 3.12}}, "run_times": ["r²SCAN+rVV10 relaxation, perturbation theory with a field and Allen–Feldman sums in our DFT code (97 atoms): 474 s on 16 vCPUs (AMD EPYC)."]}